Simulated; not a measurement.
{"formula": "La2Pd5Zn4", "space_group": "Fmmm", "property": "plasma frequency and Fermi velocity", "method": {"name": "r²SCAN", "program": "The DFT code and BoltzTraP2 26.3.1", "known_error": "In our tests on 28 metals, its plasma frequencies missed the measured ones by 13% in the median and were mostly too high, most of all in the magnets Fe and FeSn, at 1.7 and 2.6 times the measured."}, "notes": ["BoltzTraP2 interpolated the bands from 9371 irreducible k-points. The sums over the Fermi surface are at 300 K, without spin–orbit coupling. The plasma frequency is Drude's, unscreened. All electrons are taken to have one mean free path λ, which isn't calculated. Correlations that make electrons heavier are left out."], "values": {"plasma_frequency_eV": 3.18, "rms_fermi_velocity_1e5_m_per_s": 4.1, "resistivity_times_mean_free_path_1e-16_ohm_m2": 21.8, "lowest_plasma_frequency_eV": 2.55, "highest_plasma_frequency_eV": 3.87, "resistivity_times_mean_free_path_along_best_axis_1e-16_ohm_m2": 15.6, "resistivity_times_mean_free_path_along_worst_axis_1e-16_ohm_m2": 31.0}, "structure": {"cell": {"a": 5.703, "b": 9.426, "c": 15.54}, "sites": [["La", "8i", 0, 0, 0.3676], ["Pd", "4a", 0, 0, 0], ["Pd", "8e", 0.25, 0.25, 0], ["Pd", "8f", 0.25, 0.25, 0.25], ["Zn", "16m", 0, 0.1562, 0.1292]], "relaxed_in": "r²SCAN", "starting_structure": "a calculated one from the Alexandria database"}, "ground_state": {"method": "r²SCAN", "program": "dft", "energy_above_hull_meV_per_atom": 40, "magnetic_order": "none"}, "notes_on_the_results": {"notes": ["The plasma frequency is 3.87 eV along c, 2.97 along a and 2.55 along b, with a root mean square of 3.18. On their own k-mesh, these sums have 0.44 states per eV and atom at the Fermi level.", "The resistivity times λ is 15.6 × 10⁻¹⁶ Ω m² along c, 24.4 along a and 31.0 along b, with a harmonic mean of 21.8."]}, "run_times": {"this_property": ["r²SCAN single point with band energies, 20 runs (11 atoms, 245 k-points): from 11 s (bands at 72 k-points) to 62 s (bands at 1,171 k-points) on 16 vCPUs (AMD EPYC), summing to 11 min.", "BoltzTraP2, band interpolation and Boltzmann transport, 4 runs (11 atoms, 5 bands): from 3 s (485 irreducible k-points) to 8 s (1,197 irreducible k-points) on 4 vCPUs (AMD EPYC), summing to 19 s.", "BoltzTraP2, band interpolation and Boltzmann transport, 2 runs (11 atoms, 5 bands): 42 s (3,345 irreducible k-points) and 5.3 min (9,371 irreducible k-points) on 32 vCPUs (AMD EPYC).", "Together these used 6.3 vCPU-hours."]}}